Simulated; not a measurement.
{"property": "binding energies and charge levels of a defect pair", "host": "zinc-blende ZnTe", "formula": "ZnTe", "space_group": "F-43m", "defect": "N on a site of Te next to a vacancy of Zn", "symbol": "N_Te–v_Zn", "method": "The defects' values and the gaps are calculated by DFT, and not measured. The main ones are the hybrid HSE06's, with r²SCAN's beside them where those were obtained. The program is the DFT code (and for some runs version 0.2.0), a plane-wave PAW code, at 420 eV, with one mean-value k-point in each supercell. In every functional the cell is held at r²SCAN's lattice, and the host's sites and the distances between them are r²SCAN's. At each charge r²SCAN relaxed many starts in the small cell (sites, bonds made or broken, spins and random moves), and the best of those in the main cell. HSE06 then relaxed the best few at the charges that might be stable, with further starts where a carrier might settle on one atom. Charged cells have Kumagai and Oba's correction (Phys. Rev. B 89, 195205), by our own code, with the static permittivity. Band edges are the perfect crystal's in the same functional, a hybrid's from a coarse mesh plus r²SCAN's change to a fine one, and they aren't shifted to the measured gap. As a check of the size, r²SCAN's lowest structures were relaxed again in the large cell. There is no spin–orbit coupling, dispersion term or vibrational energy. Each run's spin is collinear and fixed. Open shells with no net spin were tried only on dangling bonds in a covalent crystal, or where some moments had turned over by themselves. Holes on separate anions were mostly tried only with parallel spins, so their net spin is undecided.", "known_error": "Against 60 measured levels of pairs, most of them in Si and none a deep one in an oxide, this method's HSE06 missed by 0.09 eV on average and by at most 0.42, so close levels or spins may be in the wrong order, and 14 of the 60 came out metastable or at or beyond a band's edge. Against 18 measured binding energies HSE06 missed by 0.21 eV on average and by at most 0.74, nearly always binding too strongly. Other functionals' values weren't checked against measurements. Levels in wide-gap oxides and nitrides are probably less sure, since they move with the share of exact exchange. The large cell moved about 95% of r²SCAN's levels and bindings by 0.09 eV or less, though it tends to move a layered host's further. Searching 61 defects again, with three times the random moves, found a lower state in HSE06 for 5 of them, by 0.2 to 0.5 eV, and at 7 of 183 stable charges.", "definitions": "The two parts are nearest neighbours of their kinds of site, and an interstitial lies beside its partner or on an atom beside it. A binding energy is the separate parts' energy less the pair's, so it's positive where they attract. At a fixed charge the parts share it in the cheapest way that their counted states allow, which may leave a hole (h⁺) or an electron (e⁻) to the crystal. At a given Fermi level each has its own stable charge, and electrons come and go at that level. A neutral defect is the lowest of its neutral state and its charged ones with their carriers given to the crystal, at the band's edge or self-trapped. Each charge has the lowest sites, shape and spin that were found for it, so a level may join states on unlike sites. Levels are thermodynamic. Stable charges, structures and unlabelled values are HSE06's. A level at or just beyond an edge is of a localised state, and may lie inside the real gap, above all where HSE06's is too narrow. Another functional's values are for the same charges, from its own valence band, and may lie outside its own gap. They're left out where no such state was obtained in it, or its lowest isn't counted. A state isn't counted if a carrier has over 30% of its weight spread on the far half of the atoms, so shallow, hydrogen-like levels are missing, and such a donor or acceptor shows as charged across the gap. Nor is one in which the host breaks down at an extreme charge, by joining its anions with more holes than the parts bring or by further atoms leaving their sites, though most that have a milder charge's shape do count, as do most pairs with v_O at +2. Such states weren't searched in full. A state's energy is its cell's less the perfect cell's, with its electrons exchanged at the valence band's top and no reservoir for its atoms. Its nearest atoms are in Å from its middle. An atom's moment is the spin in its share of the cell, which can be a neighbour's dangling bond's. A small v is a vacancy.", "notes_with_values_in_HSE06_unless_they_name_another_method": ["Some of these results are doubtful; see the notes after them."], "band_gap_eV": {"HSE06": 2.24, "r2SCAN": 1.79}, "binding_energies": {"at_fixed_charge": [{"reaction": "N_Te(-1) + v_Zn(0) + 3 h⁺ → N_Te–v_Zn(+2)", "binding_eV": {"HSE06": 0.63}}, {"reaction": "N_Te(-1) + v_Zn(0) + 2 h⁺ → N_Te–v_Zn(+1)", "binding_eV": {"HSE06": 0.57}}, {"reaction": "N_Te(-1) + v_Zn(0) + h⁺ → N_Te–v_Zn(0)", "binding_eV": {"HSE06": 0.34}}, {"reaction": "N_Te(-1) + v_Zn(0) → N_Te–v_Zn(-1)", "binding_eV": {"HSE06": 0.0, "r2SCAN": -0.13, "r2SCAN_in_the_large_cell": -0.12}}, {"reaction": "N_Te(-1) + v_Zn(-1) → N_Te–v_Zn(-2)", "binding_eV": {"HSE06": -0.14, "r2SCAN": -0.28, "r2SCAN_in_the_large_cell": -0.28}}, {"reaction": "N_Te(-1) + v_Zn(-2) → N_Te–v_Zn(-3)", "binding_eV": {"HSE06": -1.21, "r2SCAN": -1.13, "r2SCAN_in_the_large_cell": -1.14}}], "by_fermi_level_in_HSE06": [{"fermi_level": "the valence band's top", "reaction": "N_Te(-1) + v_Zn(0) → N_Te–v_Zn(+2) + 3 e⁻", "binding_eV": {"HSE06": 0.63}}, {"fermi_level": "mid-gap", "reaction": "N_Te(-1) + v_Zn(-2) → N_Te–v_Zn(-2) + e⁻", "binding_eV": {"HSE06": -0.79}}, {"fermi_level": "the conduction band's bottom", "reaction": "N_Te(-1) + v_Zn(-2) → N_Te–v_Zn(-3)", "binding_eV": {"HSE06": -1.21}}], "between_neutral_defects_in_HSE06": {"binding_eV": {"HSE06": 0.34}, "with_their_carriers_in_the_crystal": ["N_Te(-1)"]}}, "stable_charges_in_HSE06": [2, 1, 0, -1, -2, -3], "charge_transition_levels": [{"transition": "(+2/+1)", "above_valence_band_eV": {"HSE06": 0.06}, "below_conduction_band_in_HSE06_eV": 2.18}, {"transition": "(+1/0)", "above_valence_band_eV": {"HSE06": 0.24}, "below_conduction_band_in_HSE06_eV": 2.0}, {"transition": "(0/-1)", "above_valence_band_eV": {"HSE06": 0.34}, "below_conduction_band_in_HSE06_eV": 1.9}, {"transition": "(-1/-2)", "above_valence_band_eV": {"HSE06": 0.42, "r2SCAN": 0.3, "r2SCAN_in_the_large_cell": 0.3}, "below_conduction_band_in_HSE06_eV": 1.82}, {"transition": "(-2/-3)", "above_valence_band_eV": {"HSE06": 1.53, "r2SCAN": 1.19, "r2SCAN_in_the_large_cell": 1.18}, "below_conduction_band_in_HSE06_eV": 0.71}], "parts_alone": {"N_Te": {"stable_charges_in_HSE06": [-1], "charge_transition_levels": []}, "v_Zn": {"stable_charges_in_HSE06": [0, -1, -2], "charge_transition_levels": [{"transition": "(0/-1)", "above_valence_band_eV": {"HSE06": 0.29, "r2SCAN": 0.15, "r2SCAN_in_the_large_cell": 0.13}, "below_conduction_band_in_HSE06_eV": 1.95}, {"transition": "(-1/-2)", "above_valence_band_eV": {"HSE06": 0.46, "r2SCAN": 0.34, "r2SCAN_in_the_large_cell": 0.33}, "below_conduction_band_in_HSE06_eV": 1.78}]}}, "states": [{"method": "HSE06", "charge": 2, "stable_for_fermi_levels_eV": [0.0, 0.06], "net_spin_μB": 1, "structure": "One Te lies between the sites, with 1 N at 1.93 Å, 2 Te at 2.90 to 3.61 Å and 3 Zn at 3.30 to 3.53 Å. One N lies 0.50 Å from a 4-fold site of Te, with 1 Te at 1.93 Å and 2 Zn at 2.00 to 2.04 Å. A 4-fold site of Zn is empty, 1.35 Å from the Te and 2.76 Å from the N. A 4-fold site of Te is empty, 2.95 Å from the Te and 4.60 Å from the N. The two empty sites are 2.65 Å apart. Those two atoms are 1.93 Å apart. Its largest moments, in μB, are 0.42 on N and 0.39 on Te.", "energy_eV": {"HSE06": 9925.189}, "of_which_Kumagai_Oba_correction_eV": 0.212, "nearest_atoms": ["Te 0.00 0.66 -0.08", "N -1.82 1.26 -0.32", "Zn -2.82 2.59 0.80", "Zn -2.84 0.12 -1.67", "Te 1.47 1.38 2.31", "Te -1.28 -1.64 2.40", "Zn -0.22 -3.57 -2.42", "Zn 3.53 -3.66 1.31", "Zn 3.61 0.17 -2.47", "Zn 0.43 3.13 -2.29"]}, {"method": "HSE06", "charge": 1, "stable_for_fermi_levels_eV": [0.06, 0.24], "net_spin_μB": 0, "structure": "One Te lies between the sites, with 1 N at 1.94 Å, 3 Zn at 2.72 to 3.41 Å and 1 Te at 3.08 Å. One N lies 0.66 Å from a 4-fold site of Te, with 1 Te at 1.94 Å and 2 Zn at 1.95 Å. A 4-fold site of Zn is empty, 1.77 Å from the Te and 2.86 Å from the N. A 4-fold site of Te is empty, 3.18 Å from the Te and 4.67 Å from the N. The two empty sites are 2.65 Å apart. Those two atoms are 1.94 Å apart.", "energy_eV": {"HSE06": 9925.248}, "of_which_Kumagai_Oba_correction_eV": 0.001, "nearest_atoms": ["Te 0.00 0.89 -0.30", "N -1.93 1.12 -0.28", "Zn -2.90 -0.06 -1.50", "Zn -2.79 2.53 0.77", "Te 1.55 1.29 2.33", "Te -1.22 -1.66 2.43", "Zn 0.48 3.04 -1.89", "Zn -0.18 -3.61 -2.32", "Zn 3.58 -3.68 1.40", "Zn 3.65 0.14 -2.37"], "next_state_found": {"method": "HSE06", "higher_by_eV": {"HSE06": 0.11}, "net_spin_μB": 2, "structure": "One Te lies between the sites, with 1 N at 1.95 Å, 3 Zn at 2.80 to 3.36 Å and 1 Te at 3.38 Å. One N lies 0.84 Å from a 4-fold site of Te, with 1 Te at 1.95 Å and 2 Zn at 1.99 to 2.00 Å. A 4-fold site of Zn is empty, 1.77 Å from the Te and 3.17 Å from the N. A 4-fold site of Te is empty, 3.32 Å from the Te and 4.94 Å from the N. The two empty sites are 2.65 Å apart. Those two atoms are 1.95 Å apart. Its largest moments, in μB, are 0.76 on Te, 0.66 on N and 0.16 on Te."}}, {"method": "HSE06", "charge": 0, "stable_for_fermi_levels_eV": [0.24, 0.34], "net_spin_μB": 1, "structure": "One N lies 0.64 Å from a 4-fold site of Te, with 3 Zn at 1.97 Å. A 4-fold site of Zn is empty, 3.29 Å from the N. Of the host's other atoms, these have drawn together: Te–Te from 4.32 to 2.79 Å. Of the host's other atoms, these have drawn apart: Zn–Te from 2.65 to 3.79 Å and Zn–Te from 2.65 to 3.79 Å. Its largest moments, in μB, are 0.90 on N.", "energy_eV": {"HSE06": 9925.487}, "of_which_Kumagai_Oba_correction_eV": 0, "nearest_atoms": ["N -0.95 0.95 -0.96", "Zn 0.53 1.83 -1.92", "Zn -1.83 -0.53 -1.92", "Zn -1.87 1.87 0.52", "Te 1.93 0.05 2.52", "Te -0.05 -1.93 2.51", "Te 2.38 -2.38 -0.49"], "next_state_found": {"method": "HSE06", "higher_by_eV": {"HSE06": 0.18}, "net_spin_μB": 3, "structure": "One N lies 0.64 Å from a 4-fold site of Te, with 3 Zn at 1.97 Å. A 4-fold site of Zn is empty, 3.29 Å from the N. Its largest moments, in μB, are 0.90 on N, 0.36 on Te, 0.36 on Te and 0.35 on Te."}}, {"method": "HSE06", "charge": -1, "stable_for_fermi_levels_eV": [0.34, 0.42], "net_spin_μB": 2, "structure": "One N lies 0.64 Å from a 4-fold site of Te, with 3 Zn at 1.97 Å. A 4-fold site of Zn is empty, 3.29 Å from the N. Its largest moments, in μB, are 0.90 on N, 0.29 on Te and 0.25 on Te.", "energy_eV": {"HSE06": 9925.827}, "of_which_Kumagai_Oba_correction_eV": 0.204, "nearest_atoms": ["N 0.95 -0.95 -0.95", "Zn 1.86 0.54 -1.88", "Zn 1.86 -1.86 0.54", "Zn -0.54 -1.85 -1.88", "Te -2.35 2.34 -0.44", "Te 0.43 2.33 2.44", "Te -2.35 -0.43 2.44"], "next_state_found": {"method": "HSE06", "higher_by_eV": {"HSE06": 0.69}, "net_spin_μB": 0, "structure": "One N lies 0.33 Å from a 4-fold site of Te, with 3 Zn at 1.87 Å. A 4-fold site of Zn is empty, 2.98 Å from the N. Of the host's other atoms, these have drawn together: Te–Te from 4.32 to 2.80 Å. Of the host's other atoms, these have drawn apart: Zn–Te from 2.65 to 3.79 Å and Zn–Te from 2.65 to 3.79 Å."}}, {"method": "HSE06", "charge": -2, "stable_for_fermi_levels_eV": [0.42, 1.53], "net_spin_μB": 1, "structure": "One N lies 0.63 Å from a 4-fold site of Te, with 3 Zn at 1.97 Å. A 4-fold site of Zn is empty, 3.28 Å from the N. Its largest moments, in μB, are 0.90 on N.", "energy_eV": {"HSE06": 9926.246}, "of_which_Kumagai_Oba_correction_eV": 0.591, "nearest_atoms": ["N -0.95 -0.95 0.95", "Zn -1.86 -1.85 -0.55", "Zn 0.55 -1.86 1.86", "Zn -1.85 0.55 1.85", "Te -0.45 2.35 -2.35", "Te 2.35 2.36 0.46", "Te 2.35 -0.46 -2.36"]}, {"method": "HSE06", "charge": -3, "stable_for_fermi_levels_eV": [1.53, 2.24], "net_spin_μB": 0, "structure": "One N lies 0.38 Å from a 4-fold site of Te, with 3 Zn at 1.87 Å. A 4-fold site of Zn is empty, 3.03 Å from the N.", "energy_eV": {"HSE06": 9927.777}, "of_which_Kumagai_Oba_correction_eV": 1.202, "nearest_atoms": ["N -0.88 -0.87 0.88", "Zn -1.81 0.45 1.81", "Zn -1.81 -1.81 -0.44", "Zn 0.44 -1.82 1.81", "Te -0.52 2.28 -2.28", "Te 2.28 2.28 0.53", "Te 2.28 -0.53 -2.28"]}], "search": {"charges_tried": [-5, -4, -3, -2, -1, 0, 1, 2, 3], "r2SCAN_relaxations_in_the_small_cell": 550, "r2SCAN_relaxations_in_the_main_cell": 68, "HSE06_relaxations": 29}, "host_crystal": {"lattice": "relaxed in r²SCAN", "primitive_cell_Å": ["3.0569 -3.0569 0.0000", "-3.0569 0.0000 -3.0569", "3.0569 3.0569 0.0000"], "atoms_Å": ["Zn 0.0000 0.0000 0.0000", "Te 1.5284 -1.5284 -1.5284"], "static_permittivity_in_r2SCAN_xx_yy_zz": [10.5, 10.5, 10.5], "supercells": {"small": {"atoms": 64, "nearest_image_Å": 12.2}, "main": {"atoms": 216, "nearest_image_Å": 18.3, "matrix": [[-3, -6, -3], [-3, 0, 3], [-3, 0, -3]], "k_point": [0.23, -0.23, -0.25]}, "large": {"atoms": 384, "nearest_image_Å": 24.5}}}, "notes_on_the_results": {"notes_with_values_in_HSE06_unless_they_name_another_method": ["N_Te–v_Zn(+2) is metastable: in r²SCAN the same atoms are 0.42 eV lower as another defect, which isn't counted and wasn't itself searched. There: One Te lies 0.81 Å from a 4-fold site of Zn, with 1 N at 2.09 Å, 2 Te at 3.04 Å and 3 Zn at 3.33 to 3.34 Å. One N lies on a 4-fold site of Te, with 3 Zn at 2.05 to 2.06 Å and 1 Te at 2.09 Å. A 4-fold site of Te is empty, 3.06 Å from the Te and 4.56 Å from the N. Those two atoms are 2.09 Å apart. Its largest moments, in μB, are 0.34 on Te, 0.16 on Te, 0.16 on Te and 0.14 on N.", "N_Te–v_Zn(+2) has more of the host's atoms off their sites than at -3, so its further carriers may be held by the rearranged host as much as by the defect.", "N_Te–v_Zn(+1) is metastable: in r²SCAN the same atoms are 0.38 eV lower as another defect, which isn't counted and wasn't itself searched. There: One Te lies 0.95 Å from a 4-fold site of Zn, with 1 N at 2.17 Å, 2 Te at 3.04 to 3.05 Å and 3 Zn at 3.13 to 3.38 Å. One N lies 0.39 Å from a 4-fold site of Te, with 3 Zn at 1.99 to 2.01 Å and 1 Te at 2.17 Å. A 4-fold site of Te is empty, 3.34 Å from the Te and 4.66 Å from the N. Those two atoms are 2.17 Å apart.", "N_Te–v_Zn(+1) has more of the host's atoms off their sites than at -3, so its further carriers may be held by the rearranged host as much as by the defect.", "In r²SCAN, at some Fermi levels, the atoms of N_Te–v_Zn are lower as another defect of charge +1, which isn't counted. There: One Te lies 0.95 Å from a 4-fold site of Zn, with 1 N at 2.17 Å, 2 Te at 3.04 to 3.05 Å and 3 Zn at 3.13 to 3.38 Å. One N lies 0.39 Å from a 4-fold site of Te, with 3 Zn at 1.99 to 2.01 Å and 1 Te at 2.17 Å. A 4-fold site of Te is empty, 3.34 Å from the Te and 4.66 Å from the N. Those two atoms are 2.17 Å apart.", "N_Te–v_Zn(+1) has a state in which atoms of the host have joined or left their sites, which isn't counted, whether the host or a guest holds the further holes. It would lie under the less positive charges for a Fermi level below 0.37 eV. The state that is given lies 0.17 eV above it.", "v_Zn(0) has another spin within 0.1 eV, so its spin is undecided."]}, "run_times": ["search of many r²SCAN relaxations, four at a time, in the small cell, 14 runs (63 to 64 atoms): 1,703 to 4,088 s each on 16 vCPUs (AMD EPYC).", "r²SCAN relaxation, in the main cell, 70 runs: 6 to 26 s each on one H100.", "HSE06 band edges, in the primitive cell (2 atoms): 12 s on 32 vCPUs (AMD EPYC).", "r²SCAN band edges, in the primitive cell, 2 runs (2 atoms): 6 to 27 s each on 32 vCPUs (AMD EPYC).", "HSE06 relaxation, in the main cell, 30 runs: 19 to 6,425 s each on one H100.", "r²SCAN relaxation, in the large cell, 7 runs: 12 to 42 s each on one H100."]}